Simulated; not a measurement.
{"formula": "SrCa3Te4", "space_group": "Cmmm", "property": "point defect", "of": {"defect": "interstitial Ca"}, "method": {"name": "HSE06 supercell at one k-point, with the atoms held where r²SCAN+rVV10 left them after a search in PBEsol, and corrected for its size", "program": "VASP 6.6.1, with our DFT code for the band gap and the permittivities, and pydefect 0.10.1 for the correction"}, "notes": ["Charges from +2 to 0 were calculated, in a supercell of 48 atoms whose images lie 12.0 Å apart. There, at one mean-value k-point, away from Γ, VASP relaxed six defect structures with PBEsol, and then, with r²SCAN+rVV10, the best at each charge that the defect held. A relaxation stops, often at its first step in the second functional, once it is predicted to gain under 4 meV more in the first or 8 meV in the second, and that gain is counted. One that runs out of steps may have up to 50 meV left. The size correction (after Kumagai and Oba) uses a static permittivity of 11.2.", "Only its likeliest places were calculated, so a lower one may have been missed. Only the nearest neighbours are listed, so longer bonds may be left out.", "A shallow level's depth isn't the hybrid's own, since the model takes its mass and permittivity from the study in r²SCAN.", "The remaining notes are on the crystal's structure and ground state.", "The gap in r²SCAN+rVV10 is typically 20 to 30% too narrow, by our tests.", "With spin–orbit coupling a gap in r²SCAN+rVV10 is usually too narrow, so it needn't be nearer the real one than the gap without."], "caution": "Some of these results are doubtful; see the notes after them.", "values": {"host_band_gap_eV": 2.31, "stable_charges": [2, 1, 0], "further_charges_may_be_stable": true, "transition_levels": [{"charges": "+2/+1", "above_valence_band_eV": 2.14, "below_conduction_band_eV": 0.17, "kind": "shallow donor"}, {"charges": "+1/0", "above_valence_band_eV": 2.27, "below_conduction_band_eV": 0.04, "kind": "shallow donor"}]}, "structure": {"cell": {"a": 9.095, "b": 12.858, "c": 4.545}, "sites": [["Sr", "2a", 0, 0, 0], ["Ca", "2b", 0.5, 0, 0], ["Ca", "4f", 0.25, 0.25, 0.5], ["Te", "4h", 0.2586, 0, 0.5], ["Te", "4i", 0, 0.2543, 0]], "relaxed_in": "r²SCAN+rVV10", "starting_structure": "a calculated one from the Alexandria database"}, "ground_state": {"method": "r²SCAN+rVV10", "program": "our DFT code", "energy_above_hull_meV_per_atom": 9, "magnetic_order": "none"}, "notes_on_the_results": {"notes": ["VASP then ran HSE06 on two of the defect's structures and on the perfect cell, with the atoms held. Those are the states that were stable in r²SCAN or might become so, and the hybrid hasn't tested any other charge. The valence-band top is the perfect cell's highest level, moved by r²SCAN's step from its k-point to the true top, and the gap of 2.3 eV is HSE06's by our DFT code. These values leave out spin–orbit coupling, which narrows the ground state's gap by 0.27 eV.", "As the Fermi level rises through the gap, the defect's charge goes from +2 to +1, then 0. (+2/+1) is shallow: no deeper state of its electron was found, and a hydrogen-like model with a calculated band mass of 0.39 free-electron masses binds it by roughly 0.17 eV. (+1/0) is shallow: no deeper state of its electron was found, and a hydrogen-like model with a calculated band mass of 0.39 free-electron masses binds it by roughly 0.042 eV. No negative state was found to be stable in the gap.", "Counting from the valence-band top, the study from r²SCAN+rVV10's energies, in the same gap, has (+2/+1) shallow, about 0.17 eV from the conduction-band bottom by a hydrogen-like model; (+1/0) shallow, about 0.042 eV from the conduction-band bottom by a hydrogen-like model.", "At a charge of +2, it has 4 Te at 2.84 Å and 4 Ca at 3.25 to 3.28 Å.", "In HSE06 some of the charge is in a band at a charge of +1, so that state is left out.", "No run was made at a negative charge, since the search stops where PBEsol shows no level of the defect's own for more electrons, so such a state isn't ruled out.", "These further numbers aren't settled. A state at a charge of +1 isn't counted, since some of the charge is in a band. If it is counted, then by HSE06's own states, at +2 and +1, (+2/+1) lies 0.29 eV below the conduction-band bottom. The energy of so spread an electron depends on the cell. At its one k-point, the perfect crystal's lowest empty level lies 0.28 eV above the conduction-band bottom, and the electron gains up to 0.08 eV by exchange with itself."], "on_the_method": {"known_error": "This sort of defect wasn't checked systematically, but donors' levels deeper than 0.1 eV were 0.3 eV from measured ones on average, and anion vacancies' 0.5 eV."}}, "run_times": {"this_property": ["Our DFT code, r²SCAN single point, 2 runs (8 atoms): 9 s (32 k-points) and 18 s (128 k-points) on 4 vCPUs (AMD EPYC).", "Our DFT code, r²SCAN single point with band energies, 2 runs (8 atoms, 32 k-points): 10 s (bands at 15 k-points) and 16 s (bands at 63 k-points) on 4 vCPUs (AMD EPYC).", "Our DFT code, HSE06 single point with band energies (8 atoms, 45 k-points, bands at 1 k-point): 47 s on 16 vCPUs (Intel Xeon).", "Our DFT code, r²SCAN single point with band energies (8 atoms, 105 k-points, bands at 4 k-points): 10 s on 4 vCPUs (Intel Xeon).", "Our DFT code, r²SCAN DFPT Γ-point phonons, permittivity and Born charges with their ground state (8 atoms, 54 k-points, further k-points of its own for the field's response): 1.9 min on 16 vCPUs (Intel Xeon).", "pydefect, finite-size charge corrections, 7 runs: 2 s each on 4 vCPUs, summing to 14 s.", "Its runs, timed or not, include those on the perfect crystal, and the semilocal search for the defect's structures."]}}